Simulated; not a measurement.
{"formula": "HgCd3Se4", "space_group": "P-43m", "property": "point defect", "of": {"defect": "Hg on Cd's site"}, "method": {"name": "HSE06 supercell at one k-point, with the atoms held where r²SCAN+rVV10 left them after a search in PBEsol, and corrected for its size", "program": "VASP 6.6.1, with our DFT code for the band gap and the permittivities, and pydefect 0.10.1 for the correction"}, "notes": ["Charges from +2 to −2 were calculated, in a supercell of 48 atoms whose images lie 10.6 Å apart. There, at one mean-value k-point, away from Γ, VASP relaxed 16 defect structures with PBEsol, and then, with r²SCAN+rVV10, the best at each charge that the defect held. A relaxation stops, often at its first step in the second functional, once it is predicted to gain under 4 meV more in the first or 8 meV in the second, and that gain is counted. One that runs out of steps may have up to 50 meV left. The size correction (after Kumagai and Oba) uses a static permittivity of 13.1.", "An electron that might trap itself beside it wasn't sought. Only the nearest neighbours are listed, so longer bonds may be left out.", "The remaining notes are on the crystal's structure and ground state.", "Without spin–orbit coupling, a narrow gap in r²SCAN+rVV10 of a compound of Sb, Te, Hg or Tl can be too wide as well as too narrow.", "With spin–orbit coupling a gap in r²SCAN+rVV10 is usually too narrow, so it needn't be nearer the real one than the gap without."], "structure": {"cell": {"a": 6.112}, "sites": [["Hg", "1a", 0, 0, 0], ["Cd", "3c", 0, 0.5, 0.5], ["Se", "4e", 0.2516, 0.2516, 0.2516]], "relaxed_in": "r²SCAN+rVV10", "starting_structure": "a calculated one from the Alexandria database"}, "values": {"host_band_gap_eV": 1.07, "stable_charges": [0], "transition_levels": []}, "ground_state": {"method": "r²SCAN+rVV10", "program": "our DFT code", "energy_above_hull_meV_per_atom": 9, "magnetic_order": "none"}, "notes_on_the_results": {"notes": ["VASP then ran HSE06 on two of the defect's structures and on the perfect cell, with the atoms held. Those are the states that were stable in r²SCAN or might become so, and the hybrid hasn't tested any other charge. The valence-band top is the perfect cell's highest level, moved by r²SCAN's step from its k-point to the true top, and the gap of 1.1 eV is HSE06's by our DFT code. These values leave out spin–orbit coupling, which narrows the ground state's gap by 0.11 eV.", "The defect is neutral at every Fermi level, with no level found in the gap. No positive state was found to be stable in the gap (though the crossing (+2/0) lies only 0.14 eV inside the valence band). No negative state was found to be stable in the gap.", "Counting from the valence-band top, the study from r²SCAN+rVV10's energies, in the same gap, has no level in the gap.", "At a charge of 0, it has 4 Se at 2.66 Å, where Cd had 4 Se at 2.64 Å."], "on_the_method": {"known_error": "This sort of defect wasn't checked systematically, but donors' levels deeper than 0.1 eV were 0.3 eV from measured ones on average, and anion vacancies' 0.5 eV."}}, "run_times": {"this_property": ["Our DFT code, r²SCAN single point, 2 runs (8 atoms): 7 s (54 k-points) and 10 s (256 k-points) on 4 vCPUs (AMD EPYC).", "Our DFT code, r²SCAN single point with band energies, 2 runs (8 atoms, 5×5×5 k-mesh): 6 s (bands at 2 k-points) and 14 s (bands at 36 k-points) on 4 vCPUs (AMD EPYC).", "Our DFT code, HSE06 single point (8 atoms, 5×5×5 k-mesh): 26 s on 16 vCPUs (AMD EPYC).", "Our DFT code, r²SCAN single point with band energies (8 atoms, 5×5×5 k-mesh, bands at 4 k-points): 6 s on 4 vCPUs (Intel Xeon 6975P-C).", "Our DFT code, r²SCAN DFPT Γ-point phonons, permittivity and Born charges with their ground state (8 atoms, 256 k-points, further k-points of its own for the field's response): 2.3 min on 4 vCPUs (AMD EPYC 9R45).", "pydefect, finite-size charge corrections, 16 runs: 2 to 5 s each on 4 vCPUs, summing to 52 s.", "Its runs, timed or not, include those on the perfect crystal, and the semilocal search for the defect's structures."]}}